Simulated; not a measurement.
{"material": "YPd₃ on InAlP₂(001)", "family": "metallic compounds on III–V and II–VI semiconductors", "design": {"semiconductor": "InAlP2", "face": "(001)", "contact": "YPd3"}, "name": "YPd₃ on InAlP₂(001)", "semiconductor": "InAlP2", "semiconductor_face": "(001)", "contact": "YPd3", "contact_structure": "relaxed from COD 1522384", "contact_space_group": "Pm-3m", "spin": "none, so any magnetic order is left out", "terminating_element": null, "segregated_element": null, "method": "Periodic cells of alternating semiconductor and contact, each with two interfaces and its own orientation of the contact, which takes the strain. The learned potential PET-MAD chose each cell's endings and arrangement. Our DFT code then relaxed all but the semiconductor's middle in r²SCAN (PAW, 480 eV). A barrier joins r²SCAN's Fermi level to the bulk's HSE06 band edges through the electrostatic potential in that middle, with spin–orbit coupling in the valence edge. It and the interface energy are means of the cell's two interfaces. The interface energy is against the bulk semiconductor and the strained contact, whose strain energy is the learned potential's, at the chemical potentials given, which are in the middle of any range that is left free, and against the pure element for any added atoms. That with no reservoir has each cell at the potentials that favour it least, of those that the two crystals allow with the difference between the two mixed elements held as given. A relaxation has settled once its forces are under 0.12 eV/Å and the next step promises under 0.03 eV, or once they are under 0.35 eV/Å and two steps have gained under 0.03 eV.", "check_against_measurements": {"summary": "This method failed its comparison with measurements on such contacts. Against 47 published barriers of cleanly laid contacts on III–V crystals, nearly all pure metals and two on an antimony-covered face, it was 0.30 eV off (root mean square), and 0.19 eV too low on average. The difference between two contacts on one crystal was 0.22 eV off, which is worse than the 0.17 eV of predicting none, though the difference between two semiconductors under one metal did beat that. These compounds, the ordered alloys and interface energies are unchecked. So these values are this method's, and aren't known to be a real contact's.", "properties": {}}, "notes": ["every interface is clean and at 0 K; the search lets the outer 3 to 4 Å of each crystal mix, which for a reactive metal can take up most or all of the contact, as that may be only 11 Å thick", "the search is short and can miss the lowest arrangement, and the barriers have no image lowering or band bending", "the k-mesh is shifted to leave out the zone's centre, so states at a band's very edge aren't sampled; a negative barrier means that the Fermi level lies in the band, and its size is rough", "VASP supplied the band edges' small steps from the k-mesh to the true extrema, and the spin–orbit shift", "the two mixed elements' chemical potentials differ as the energies of formation of InP and AlP do, or as nearly as the contact allows", "InAlP₂ is an ordered crystal, which stands for the alloy with equal parts"], "caution": "Some of these results are doubtful; see the notes after them.", "electron_barrier_eV": 1.14, "hole_barrier_eV": 1.09, "hse06_band_gap_eV": 2.23, "interface_energy_J_per_m2": 0.15, "interface_energy_with_no_reservoir_J_per_m2": 0.71, "values_are": "means over the cells", "cells_without_a_result": 0, "barrier_standard_error_eV": 0.1, "barrier_standard_error_is": "from the 0.14 eV by which such a contact's cells usually scatter", "chemical_potentials_against_the_elements_eV": {"In": -0.36, "Al": -1.1, "P": -0.36, "Y": -1.81, "Pd": -0.6}, "cells": [{"contact_face": "(100)", "contact_strains_percent": [-2.0, -2.0], "area_angstrom2": 64.4, "formula": "Al16In17P36Pd40Y16", "electron_barrier_eV": 1.17, "hole_barrier_eV": 1.07, "interface_energy_J_per_m2": -0.03, "rough_electron_barriers_at_the_semiconductors_upper_and_lower_faces_from_the_field_in_its_middle_eV": [1.01, 1.32], "k_mesh": [4, 4, 1], "largest_force_eV_per_angstrom": 0.032, "relaxation_settled": true, "thickest_mixed_layer_angstrom": 2.4, "contact_atoms": 56, "contact_atoms_over_3.6_angstrom_from_the_semiconductors": 30, "structure_from_the_learned_potential": {"lattice_angstrom": [[8.024, 0.0, 0.0], [0.0, 8.024, 0.0], [-0.731, 3.558, 39.507]], "species": ["Pd", "Pd", "Pd", "Pd", "Pd", "Pd", "Pd", "Pd", "P", "P", "Pd", "Pd", "Y", "Y", "Y", "Y", "Pd", "In", "P", "P", "In", "In", "In", "In", "P", "P", "P", "P", "Al", "Al", "Al", "Al", "P", "P", "P", "P", "In", "In", "In", "In", "P", "P", "P", "P", "Al", "Al", "Al", "Al", "P", "P", "P", "P", "In", "In", "In", "In", "P", "P", "P", "P", "Al", "Al", "Al", "Al", "P", "P", "P", "P", "In", "In", "In", "In", "P", "P", "P", "P", "Al", "Al", "Al", "Al", "Pd", "P", "P", "P", "P", "Y", "Y", "Y", "Y", "Pd", "Pd", "Pd", "Pd", "Pd", "Pd", "Pd", "Pd", "Pd", "Pd", "Pd", "Pd", "Y", "Y", "Y", "Y", "Pd", "Pd", "Pd", "Pd", "Pd", "Pd", "Pd", "Pd", "Pd", "Pd", "Pd", "Pd", "Y", "Y", "Y", "Y", "Pd", "Pd", "Pd", "Pd"], "cartesian_positions_angstrom": [[4.781, 4.017, -15.496], [2.73, 6.059, -15.485], [2.73, 1.974, -15.486], [0.754, 8.029, -15.457], [0.687, 4.018, -15.464], [6.748, 2.045, -15.449], [4.705, 8.029, -15.452], [6.747, 5.988, -15.45], [2.772, 4.018, -14.235], [6.764, 8.03, -14.154], [2.718, 8.03, -13.49], [6.728, 4.018, -13.463], [4.715, 6.062, -13.196], [4.716, 1.977, -13.201], [0.785, 5.91, -13.169], [0.784, 2.131, -13.165], [2.851, 4.016, -11.849], [6.932, 8.024, -11.459], [5.424, 4.018, -11.403], [1.619, 0.008, -11.366], [2.037, 5.715, -9.938], [2.037, 2.328, -9.933], [6.019, 2.085, -9.792], [6.016, 5.946, -9.783], [0.052, 2.061, -8.295], [0.054, 5.978, -8.293], [3.985, 1.995, -8.285], [3.98, 6.04, -8.283], [0.014, 8.031, -7.037], [4.018, 4.017, -6.996], [4.001, 0.006, -6.985], [8.029, 4.019, -6.952], [6.033, 0.0, -5.714], [6.014, 4.012, -5.685], [1.995, -0.0, -5.697], [2.023, 4.011, -5.681], [6.018, 6.018, -4.14], [6.018, 2.006, -4.14], [2.006, 6.018, -4.14], [2.006, 2.006, -4.14], [0.0, 6.018, -2.588], [0.0, 2.006, -2.588], [4.012, 6.018, -2.588], [4.012, 2.006, -2.588], [0.0, 0.0, -1.294], [8.024, 4.012, -1.294], [4.012, 8.024, -1.294], [4.012, 4.012, -1.294], [6.018, 0.0, 0.0], [6.018, 4.012, 0.0], [2.006, 0.0, 0.0], [2.006, 4.012, 0.0], [6.018, 6.018, 1.552], [6.018, 2.006, 1.552], [2.006, 6.018, 1.552], [2.006, 2.006, 1.552], [0.0, 6.018, 3.104], [0.0, 2.006, 3.104], [4.012, 6.018, 3.104], [4.012, 2.006, 3.104], [0.0, 0.0, 4.398], [8.024, 4.012, 4.398], [4.012, 8.024, 4.398], [4.012, 4.012, 4.398], [6.018, 0.017, 5.696], [6.018, 4.0, 5.691], [2.006, -0.009, 5.697], [2.006, 4.001, 5.697], [6.016, 6.02, 7.216], [2.001, 1.997, 7.25], [2.002, 6.008, 7.255], [6.012, 2.014, 7.284], [4.03, 5.993, 8.774], [8.0, 5.992, 8.776], [0.019, 1.984, 8.865], [3.983, 1.983, 8.866], [7.99, 7.959, 10.143], [4.037, 7.958, 10.144], [4.042, 4.033, 10.151], [7.983, 4.03, 10.153], [1.993, 2.176, 11.018], [2.001, 4.483, 11.466], [2.002, 7.862, 11.501], [6.011, 4.044, 11.54], [6.013, 0.005, 11.542], [7.97, 5.625, 13.235], [4.041, 5.625, 13.24], [7.957, 1.568, 13.243], [4.051, 1.566, 13.247], [1.992, 3.53, 13.647], [1.99, 7.577, 13.798], [6.002, 3.552, 13.812], [6.004, 7.563, 13.838], [1.994, 5.531, 15.592], [0.015, 3.564, 15.608], [1.994, 1.585, 15.609], [3.973, 3.565, 15.609], [3.987, 7.576, 15.65], [8.024, 7.576, 15.651], [6.006, 1.568, 15.662], [6.006, 5.562, 15.661], [8.019, 5.569, 17.716], [8.017, 1.564, 17.716], [3.991, 5.568, 17.716], [3.994, 1.564, 17.717], [1.993, 7.577, 17.731], [1.992, 3.568, 17.744], [6.004, 7.58, 17.75], [6.005, 3.57, 17.739], [1.994, 5.568, 19.817], [1.993, 1.562, 19.814], [6.006, 5.574, 19.813], [6.007, 1.557, 19.814], [8.009, 7.578, 19.814], [8.014, 3.566, 19.817], [4.003, 7.578, 19.816], [3.998, 3.566, 19.815], [8.008, 5.561, 21.876], [8.007, 1.567, 21.877], [4.007, 5.569, 21.872], [4.008, 1.558, 21.871], [1.985, 7.578, 21.876], [1.998, 3.564, 21.931], [6.014, 7.576, 21.93], [5.999, 3.566, 21.892]]}, "structure_relaxed_in_r2scan": {"lattice_angstrom": [[8.024, 0.0, 0.0], [0.0, 8.024, 0.0], [-0.719, 3.536, 39.461]], "species": ["Pd", "Pd", "Pd", "Pd", "Pd", "Pd", "Pd", "Pd", "P", "P", "Pd", "Pd", "Y", "Y", "Y", "Y", "Pd", "In", "P", "P", "In", "In", "In", "In", "P", "P", "P", "P", "Al", "Al", "Al", "Al", "P", "P", "P", "P", "In", "In", "In", "In", "P", "P", "P", "P", "Al", "Al", "Al", "Al", "P", "P", "P", "P", "In", "In", "In", "In", "P", "P", "P", "P", "Al", "Al", "Al", "Al", "P", "P", "P", "P", "In", "In", "In", "In", "P", "P", "P", "P", "Al", "Al", "Al", "Al", "Pd", "P", "P", "P", "P", "Y", "Y", "Y", "Y", "Pd", "Pd", "Pd", "Pd", "Pd", "Pd", "Pd", "Pd", "Pd", "Pd", "Pd", "Pd", "Y", "Y", "Y", "Y", "Pd", "Pd", "Pd", "Pd", "Pd", "Pd", "Pd", "Pd", "Pd", "Pd", "Pd", "Pd", "Y", "Y", "Y", "Y", "Pd", "Pd", "Pd", "Pd"], "cartesian_positions_angstrom": [[4.759, 4.014, -15.489], [2.712, 6.052, -15.482], [2.712, 1.975, -15.482], [0.736, 8.026, -15.466], [0.686, 4.014, -15.453], [6.733, 2.035, -15.456], [4.684, 8.026, -15.434], [6.733, 5.991, -15.456], [2.751, 4.014, -14.256], [6.743, 8.025, -14.206], [2.721, 8.026, -13.474], [6.732, 4.014, -13.479], [4.712, 6.023, -13.23], [4.712, 2.005, -13.23], [0.756, 5.929, -13.199], [0.756, 2.098, -13.198], [2.725, 4.014, -11.883], [6.9, 8.025, -11.482], [5.477, 4.014, -11.432], [1.596, 0.002, -11.352], [2.022, 5.743, -9.929], [2.022, 2.284, -9.929], [6.032, 2.097, -9.811], [6.032, 5.93, -9.811], [0.048, 2.059, -8.29], [0.048, 5.966, -8.29], [3.993, 1.991, -8.305], [3.993, 6.034, -8.304], [0.015, 8.024, -7.034], [4.024, 4.012, -7.007], [4.004, 0.001, -6.991], [8.032, 4.012, -6.944], [6.03, 0.0, -5.712], [6.012, 4.012, -5.683], [1.998, 0.0, -5.696], [2.029, 4.012, -5.68], [6.018, 6.018, -4.14], [6.018, 2.006, -4.14], [2.006, 6.018, -4.14], [2.006, 2.006, -4.14], [0.0, 6.018, -2.588], [0.0, 2.006, -2.588], [4.012, 6.018, -2.588], [4.012, 2.006, -2.588], [0.0, 0.0, -1.294], [8.024, 4.012, -1.294], [4.012, 8.024, -1.294], [4.012, 4.012, -1.294], [6.018, 0.0, 0.0], [6.018, 4.012, 0.0], [2.006, 0.0, 0.0], [2.006, 4.012, 0.0], [6.018, 6.018, 1.552], [6.018, 2.006, 1.552], [2.006, 6.018, 1.552], [2.006, 2.006, 1.552], [0.0, 6.018, 3.104], [0.0, 2.006, 3.104], [4.012, 6.018, 3.104], [4.012, 2.006, 3.104], [0.0, 0.0, 4.398], [8.024, 4.012, 4.398], [4.012, 8.024, 4.398], [4.012, 4.012, 4.398], [6.017, 0.044, 5.71], [6.017, 4.011, 5.703], [2.005, 0.01, 5.708], [2.006, 4.022, 5.709], [6.016, 6.037, 7.22], [2.004, 2.017, 7.268], [2.003, 6.029, 7.27], [6.014, 2.038, 7.312], [4.035, 6.027, 8.789], [7.995, 6.026, 8.79], [0.025, 2.023, 8.89], [3.982, 2.025, 8.891], [7.99, 7.994, 10.156], [4.04, 7.994, 10.155], [4.031, 4.088, 10.183], [7.993, 4.085, 10.184], [1.98, 2.262, 11.085], [2.0, 4.569, 11.5], [2.002, 7.944, 11.489], [6.012, 4.186, 11.548], [6.014, 0.105, 11.545], [7.979, 5.56, 13.33], [4.038, 5.559, 13.332], [7.99, 1.507, 13.317], [4.024, 1.507, 13.315], [1.997, 3.517, 13.623], [1.996, 7.529, 13.754], [6.008, 3.488, 13.751], [6.007, 7.513, 13.783], [1.996, 5.501, 15.571], [0.01, 3.524, 15.578], [1.996, 1.549, 15.574], [3.982, 3.524, 15.577], [3.992, 7.54, 15.615], [8.024, 7.539, 15.616], [6.007, 1.523, 15.619], [6.008, 5.519, 15.618], [8.021, 5.532, 17.704], [8.02, 1.531, 17.707], [3.994, 5.534, 17.703], [3.995, 1.529, 17.706], [1.996, 7.544, 17.672], [1.997, 3.533, 17.693], [6.009, 7.544, 17.689], [6.007, 3.533, 17.686], [1.994, 5.538, 19.79], [1.994, 1.532, 19.788], [6.006, 5.545, 19.785], [6.006, 1.525, 19.786], [8.008, 7.547, 19.785], [8.014, 3.536, 19.791], [4.004, 7.547, 19.786], [3.996, 3.536, 19.787], [8.006, 5.54, 21.794], [8.006, 1.534, 21.794], [4.002, 5.54, 21.795], [4.002, 1.533, 21.794], [1.986, 7.549, 21.866], [1.995, 3.536, 21.925], [6.009, 7.548, 21.931], [5.996, 3.537, 21.873]]}}, {"contact_face": "(100)", "contact_strains_percent": [-2.0, -2.0], "area_angstrom2": 80.5, "formula": "Al20In20P44Pd44Y16", "electron_barrier_eV": 1.12, "hole_barrier_eV": 1.11, "interface_energy_J_per_m2": 0.33, "rough_electron_barriers_at_the_semiconductors_upper_and_lower_faces_from_the_field_in_its_middle_eV": [1.19, 1.05], "k_mesh": [4, 4, 1], "largest_force_eV_per_angstrom": 0.068, "relaxation_settled": true, "thickest_mixed_layer_angstrom": 1.7, "contact_atoms": 60, "contact_atoms_over_3.6_angstrom_from_the_semiconductors": 31, "structure_from_the_learned_potential": {"lattice_angstrom": [[4.012, 8.024, 0.0], [-8.024, 4.012, 0.0], [1.174, -5.538, 36.107]], "species": ["Pd", "Pd", "Pd", "Pd", "Pd", "Y", "Y", "Y", "Y", "Y", "P", "P", "P", "Pd", "Pd", "P", "P", "Pd", "Pd", "Pd", "Y", "In", "In", "In", "In", "In", "P", "P", "P", "P", "P", "Al", "Al", "Al", "Al", "Al", "P", "P", "P", "P", "P", "In", "In", "In", "In", "In", "P", "P", "P", "P", "P", "Al", "Al", "Al", "Al", "Al", "P", "P", "P", "P", "P", "In", "In", "In", "In", "In", "P", "P", "P", "P", "P", "Al", "Al", "Al", "Al", "Al", "P", "P", "P", "P", "P", "In", "In", "In", "In", "In", "P", "P", "P", "P", "P", "Al", "Al", "Al", "Al", "Al", "Pd", "Pd", "Pd", "Pd", "P", "P", "P", "P", "Y", "Y", "Y", "Y", "Y", "Pd", "Pd", "Pd", "Pd", "Pd", "Pd", "Pd", "Pd", "Pd", "Pd", "Pd", "Pd", "Pd", "Pd", "Pd", "Y", "Y", "Y", "Y", "Y", "Pd", "Pd", "Pd", "Pd", "Pd", "Pd", "Pd", "Pd", "Pd", "Pd", "Pd", "Pd", "Pd", "Pd", "Pd"], "cartesian_positions_angstrom": [[-0.398, 1.14, -14.318], [0.538, 6.816, -14.318], [-1.965, 10.036, -14.199], [-5.148, 7.571, -14.197], [-2.784, 4.438, -14.192], [-2.279, 7.198, -14.093], [-3.143, 1.666, -14.084], [-5.647, 4.818, -14.057], [-4.752, 10.304, -14.024], [0.048, 4.003, -13.985], [-1.226, 9.163, -12.099], [-0.026, 7.261, -12.086], [-0.167, 1.686, -12.07], [-3.976, 6.031, -12.008], [2.141, 8.077, -11.97], [-5.636, 7.837, -11.825], [-2.235, 4.363, -11.826], [-3.15, 11.607, -11.73], [-4.371, 3.294, -11.733], [-3.397, 8.713, -11.54], [0.075, 3.999, -10.393], [2.604, 6.243, -10.193], [-2.334, 1.892, -10.12], [-5.848, 5.363, -10.068], [-2.159, 6.584, -10.014], [-2.023, 10.239, -9.623], [0.082, 6.018, -8.5], [-0.024, 2.059, -8.442], [-4.035, 5.997, -8.286], [0.038, 9.986, -8.197], [-4.038, 10.055, -8.093], [-0.0, 4.041, -7.041], [0.019, 7.936, -7.021], [-3.958, 4.036, -6.971], [-0.013, 0.099, -6.984], [-4.052, 7.962, -6.954], [-6.007, 4.031, -5.713], [1.968, 4.014, -5.691], [2.0, 8.029, -5.697], [-1.966, 4.014, -5.693], [-1.994, 7.996, -5.719], [-2.006, 10.03, -4.14], [-6.018, 6.018, -4.14], [2.006, 6.018, -4.14], [-2.006, 2.006, -4.14], [-2.006, 6.018, -4.14], [0.0, 10.03, -2.588], [-4.012, 6.018, -2.588], [-4.012, 10.03, -2.588], [0.0, 2.006, -2.588], [0.0, 6.018, -2.588], [-4.012, 4.012, -1.294], [-4.012, 8.024, -1.294], [0.0, 0.0, -1.294], [0.0, 4.012, -1.294], [0.0, 8.024, -1.294], [-6.018, 4.012, 0.0], [2.006, 4.012, 0.0], [2.006, 8.024, 0.0], [-2.006, 4.012, 0.0], [-2.006, 8.024, 0.0], [-2.006, 10.03, 1.552], [-6.018, 6.018, 1.552], [2.006, 6.018, 1.552], [-2.006, 2.006, 1.552], [-2.006, 6.018, 1.552], [0.0, 10.03, 3.104], [-4.012, 6.018, 3.104], [-4.012, 10.03, 3.104], [0.0, 2.006, 3.104], [0.0, 6.018, 3.104], [-4.012, 4.012, 4.398], [-4.012, 8.024, 4.398], [0.0, 0.0, 4.398], [0.0, 4.012, 4.398], [0.0, 8.024, 4.398], [-6.01, 3.994, 5.684], [2.007, 4.01, 5.704], [1.998, 8.02, 5.695], [-2.013, 4.0, 5.699], [-2.0, 8.024, 5.675], [-2.016, 6.03, 7.23], [-6.0, 5.991, 7.239], [-1.983, 10.011, 7.246], [-1.993, 1.997, 7.267], [2.022, 6.025, 7.264], [-3.979, 10.041, 8.792], [0.019, 1.977, 8.79], [-0.03, 5.978, 8.816], [-4.008, 6.054, 8.822], [-0.006, 9.993, 8.862], [-7.951, 4.009, 10.124], [-4.208, 8.092, 10.179], [-3.852, 4.059, 10.125], [0.14, 3.926, 10.177], [0.135, 7.932, 10.216], [-5.985, 6.616, 11.162], [-1.32, 5.972, 11.154], [1.898, 5.395, 11.188], [-0.896, 9.993, 11.298], [2.152, 7.766, 11.523], [-5.968, 4.246, 11.526], [-1.9, 3.649, 11.535], [-2.313, 8.088, 11.63], [-3.632, 4.904, 13.42], [-1.183, 1.7, 13.456], [-2.804, 10.404, 13.521], [-0.28, 7.357, 13.503], [2.036, 4.044, 13.58], [-0.806, 4.542, 13.674], [-6.43, 5.247, 13.713], [2.466, 6.851, 13.746], [-3.164, 7.638, 13.833], [-3.968, 2.114, 13.868], [0.407, 2.867, 15.664], [-1.97, 6.072, 15.727], [-4.397, 9.29, 15.727], [1.262, 8.493, 15.722], [-5.206, 3.692, 15.722], [-4.792, 6.461, 15.712], [0.803, 5.68, 15.681], [-1.56, 8.888, 15.747], [0.025, 0.065, 15.696], [-2.365, 3.308, 15.713], [2.026, 4.08, 17.782], [-0.376, 7.281, 17.818], [-2.784, 10.503, 17.799], [-1.173, 1.666, 17.806], [-3.583, 4.873, 17.807], [-6.404, 5.284, 17.805], [-0.772, 4.473, 17.807], [-3.184, 7.694, 17.812], [2.424, 6.889, 17.808], [-3.978, 2.068, 17.814], [0.434, 2.9, 19.886], [-1.982, 6.044, 19.912], [-4.399, 9.323, 19.901], [1.225, 8.489, 19.917], [-5.175, 3.642, 19.906], [-4.782, 6.475, 19.852], [0.819, 5.702, 19.917], [-1.596, 8.895, 19.911], [0.039, 0.06, 19.915], [-2.371, 3.258, 19.919]]}, "structure_relaxed_in_r2scan": {"lattice_angstrom": [[4.012, 8.024, 0.0], [-8.024, 4.012, 0.0], [1.209, -5.511, 36.079]], "species": ["Pd", "Pd", "Pd", "Pd", "Pd", "Y", "Y", "Y", "Y", "Y", "P", "P", "P", "Pd", "Pd", "P", "P", "Pd", "Pd", "Pd", "Y", "In", "In", "In", "In", "In", "P", "P", "P", "P", "P", "Al", "Al", "Al", "Al", "Al", "P", "P", "P", "P", "P", "In", "In", "In", "In", "In", "P", "P", "P", "P", "P", "Al", "Al", "Al", "Al", "Al", "P", "P", "P", "P", "P", "In", "In", "In", "In", "In", "P", "P", "P", "P", "P", "Al", "Al", "Al", "Al", "Al", "P", "P", "P", "P", "P", "In", "In", "In", "In", "In", "P", "P", "P", "P", "P", "Al", "Al", "Al", "Al", "Al", "Pd", "Pd", "Pd", "Pd", "P", "P", "P", "P", "Y", "Y", "Y", "Y", "Y", "Pd", "Pd", "Pd", "Pd", "Pd", "Pd", "Pd", "Pd", "Pd", "Pd", "Pd", "Pd", "Pd", "Pd", "Pd", "Y", "Y", "Y", "Y", "Y", "Pd", "Pd", "Pd", "Pd", "Pd", "Pd", "Pd", "Pd", "Pd", "Pd", "Pd", "Pd", "Pd", "Pd", "Pd"], "cartesian_positions_angstrom": [[-0.407, 1.143, -14.32], [0.491, 6.784, -14.278], [-2.0, 10.006, -14.196], [-5.167, 7.576, -14.127], [-2.821, 4.398, -14.139], [-2.308, 7.176, -14.109], [-3.167, 1.609, -14.115], [-5.663, 4.791, -14.087], [-4.778, 10.331, -14.062], [0.024, 3.977, -14.008], [-1.252, 9.235, -12.109], [-0.028, 7.283, -12.057], [-0.189, 1.65, -12.084], [-3.992, 6.039, -11.996], [2.15, 8.034, -11.943], [-5.632, 7.818, -11.776], [-2.246, 4.391, -11.803], [-3.146, 11.591, -11.734], [-4.38, 3.343, -11.737], [-3.407, 8.71, -11.561], [0.052, 3.992, -10.39], [2.551, 6.192, -10.165], [-2.346, 1.921, -10.162], [-5.867, 5.397, -10.053], [-2.125, 6.576, -10.04], [-2.018, 10.227, -9.627], [0.079, 6.012, -8.487], [-0.021, 2.05, -8.436], [-4.008, 6.01, -8.293], [0.047, 9.98, -8.209], [-4.033, 10.062, -8.098], [0.012, 4.027, -7.036], [0.022, 7.937, -7.01], [-3.944, 4.035, -6.983], [-0.003, 0.102, -6.974], [-4.041, 7.964, -6.954], [-5.993, 4.03, -5.711], [1.978, 4.017, -5.687], [2.005, 8.029, -5.69], [-1.959, 4.012, -5.691], [-1.992, 8.002, -5.71], [-2.006, 10.03, -4.14], [-6.018, 6.018, -4.14], [2.006, 6.018, -4.14], [-2.006, 2.006, -4.14], [-2.006, 6.018, -4.14], [0.0, 10.03, -2.588], [-4.012, 6.018, -2.588], [-4.012, 10.03, -2.588], [0.0, 2.006, -2.588], [0.0, 6.018, -2.588], [-4.012, 4.012, -1.294], [-4.012, 8.024, -1.294], [0.0, 0.0, -1.294], [0.0, 4.012, -1.294], [0.0, 8.024, -1.294], [-6.018, 4.012, 0.0], [2.006, 4.012, 0.0], [2.006, 8.024, 0.0], [-2.006, 4.012, 0.0], [-2.006, 8.024, 0.0], [-2.006, 10.03, 1.552], [-6.018, 6.018, 1.552], [2.006, 6.018, 1.552], [-2.006, 2.006, 1.552], [-2.006, 6.018, 1.552], [0.0, 10.03, 3.104], [-4.012, 6.018, 3.104], [-4.012, 10.03, 3.104], [0.0, 2.006, 3.104], [0.0, 6.018, 3.104], [-4.012, 4.012, 4.398], [-4.012, 8.024, 4.398], [0.0, 0.0, 4.398], [0.0, 4.012, 4.398], [0.0, 8.024, 4.398], [-6.011, 3.995, 5.687], [2.008, 4.006, 5.707], [1.997, 8.028, 5.703], [-2.008, 4.004, 5.703], [-1.997, 8.026, 5.681], [-2.003, 6.03, 7.235], [-5.986, 5.989, 7.247], [-1.978, 10.013, 7.252], [-1.986, 2.003, 7.277], [2.028, 6.024, 7.264], [-3.98, 10.027, 8.8], [0.033, 1.974, 8.807], [-0.012, 5.982, 8.835], [-3.985, 6.06, 8.822], [0.004, 10.017, 8.869], [-7.959, 3.993, 10.117], [-4.25, 8.083, 10.198], [-3.9, 4.077, 10.133], [0.108, 3.929, 10.196], [0.12, 7.945, 10.214], [-6.045, 6.632, 11.2], [-1.347, 5.997, 11.211], [1.856, 5.408, 11.221], [-0.967, 9.981, 11.238], [2.142, 7.789, 11.52], [-5.985, 4.255, 11.528], [-1.92, 3.671, 11.544], [-2.358, 8.094, 11.66], [-3.628, 4.924, 13.47], [-1.18, 1.704, 13.494], [-2.796, 10.415, 13.572], [-0.298, 7.333, 13.56], [2.052, 4.042, 13.638], [-0.789, 4.54, 13.626], [-6.424, 5.247, 13.692], [2.469, 6.849, 13.702], [-3.165, 7.646, 13.833], [-3.966, 2.104, 13.792], [0.407, 2.871, 15.651], [-1.966, 6.064, 15.714], [-4.388, 9.297, 15.726], [1.262, 8.495, 15.702], [-5.194, 3.686, 15.701], [-4.792, 6.451, 15.706], [0.816, 5.685, 15.677], [-1.546, 8.89, 15.741], [0.025, 0.063, 15.689], [-2.378, 3.306, 15.671], [2.032, 4.078, 17.772], [-0.37, 7.28, 17.818], [-2.783, 10.504, 17.804], [-1.171, 1.671, 17.787], [-3.578, 4.87, 17.803], [-6.401, 5.275, 17.793], [-0.772, 4.469, 17.783], [-3.17, 7.694, 17.797], [2.426, 6.892, 17.795], [-3.973, 2.071, 17.782], [0.436, 2.895, 19.851], [-1.98, 6.048, 19.89], [-4.4, 9.321, 19.885], [1.234, 8.497, 19.909], [-5.176, 3.654, 19.91], [-4.778, 6.47, 19.839], [0.824, 5.7, 19.902], [-1.568, 8.915, 19.897], [0.03, 0.052, 19.908], [-2.384, 3.252, 19.9]]}}], "notes_on_the_results": {"notes": ["in cells 1 and 2 the two interfaces together are rich in the semiconductor's anions, as the search could choose among a face's endings and add atoms; a real contact with fewer to draw on could have another barrier", "in all of its cells the two crystals have mixed, so the interface isn't abrupt: the barrier there is that of the mixed layer found, and not of the contact's own crystal and face, and the interface energy includes the heat of that reaction, as far as this thin cell and short search let it go", "the search could add or remove atoms at the chemical potentials given, as if from a reservoir, and the interface energy includes what that gained; had the two crystals been their only source, with pure elements left over or the alloy's proportions shifted, the same cells would give 0.71 J/m², or less if those elements reacted in turn", "along (001) this ordered alloy is a stack of pure planes, and the search tried only three of each face's four endings, so which parent compound's layer meets the contact, and a surplus of up to a plane, may come from that limit or from only a slight preference"]}, "run_times": ["structure search with the learned potential PET-MAD, 2 runs (125 to 144 atoms): 602 to 841 s each on 16 vCPUs (AMD EPYC).", "r²SCAN relaxation in our DFT code, 2 runs (125 to 144 atoms): 133 to 231 s each on 16 vCPUs (AMD EPYC, Intel Xeon).", "r²SCAN single point in our DFT code (125 atoms): 765 s on 16 vCPUs (AMD EPYC).", "r²SCAN single point in our DFT code (144 atoms): 180 s on 16 vCPUs (AMD EPYC)."]}